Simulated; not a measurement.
{"formula": "PrBi2O4I", "space_group": "P4/mmm", "property": "electronic permittivity and Born charges", "method": {"name": "HSE06 perturbation theory, with the ions held, on the structure from r²SCAN", "program": "our DFT code", "known_error": "In our tests of HSE06 on 19 crystals without moments, the electronic permittivity was typically 2% from the measured one, and at worst 35% too low, but no tested crystal had 4f in the core."}, "notes": ["The indices and the reflectance, at normal incidence, hold well below the gap and above the vibrations, and the polarisability is by Clausius and Mossotti's relation. A single permittivity is a mean over directions, and the single index and the reflectance follow from the mean electronic permittivity. The principal indices are listed lowest first, and the birefringence is their spread.", "Tensors have x along a and y in the plane of a and b, and a Born tensor is that of the atom at its site's listed position, with a row for each direction of the field.", "The structure's stability wasn't tested in HSE06.", "The values leave out spin–orbit coupling.", "The remaining notes are on the crystal's structure and ground state.", "Pr is calculated as trivalent, with its 4f electrons held in the core, so their moment and levels are left out. Its PAW file is pslibrary's, regenerated with an added f projector that was set by agreement with VASP.", "Pr's filled 4f level can really lie above the anions' bands, and narrow the gap greatly.", "The gap in r²SCAN is typically 20 to 30% too narrow, by our tests.", "With spin–orbit coupling a gap in r²SCAN is usually too narrow, so it needn't be nearer the real one than the gap without.", "The ground state's values with spin–orbit coupling are our DFT code's without it, plus the changes that VASP finds in r²SCAN, since our DFT code can't add it with our PAW files that hold 4f electrons in the core."], "caution": "The crystal's structure or ground state is in some doubt; see the notes after the results.", "values": {"electronic_permittivity": 5.76, "refractive_index": 2.4, "principal_refractive_indices": [2.251, 2.47, 2.47], "birefringence": 0.219, "reflectance_below_the_gap": 0.169, "electronic_polarisability_Å3_per_formula_unit": 22.8, "electronic_permittivity_tensor": [[6.1, 0, 0], [0, 6.1, 0], [0, 0, 5.07]], "born_charges_e": [{"site": "Pr", "mean": 4.44, "tensor": [[3.77, 0, 0], [0, 3.77, 0], [0, 0, 5.79]]}, {"site": "Bi", "mean": 4.59, "tensor": [[5.43, 0, 0], [0, 5.43, 0], [0, 0, 2.91]]}, {"site": "O", "mean": -2.96, "tensor": [[-4.16, 0, 0], [0, -2.24, 0], [0, 0, -2.47]]}, {"site": "I", "mean": -1.8, "tensor": [[-1.83, 0, 0], [0, -1.83, 0], [0, 0, -1.75]]}]}, "structure": {"cell": {"a": 3.993, "c": 9.766}, "sites": [["Pr", "1a", 0, 0, 0], ["Bi", "2h", 0.5, 0.5, 0.2598], ["O", "4i", 0, 0.5, 0.1519], ["I", "1b", 0, 0, 0.5]], "relaxed_in": "r²SCAN", "starting_structure": "a measured one from the Crystallography Open Database"}, "ground_state": {"method": "r²SCAN", "program": "our DFT code", "energy_above_hull_meV_per_atom": 0, "magnetic_order_without_4f_moments": "none"}, "notes_on_the_results": {"notes": ["The remaining notes are on the crystal's structure and ground state.", "The ground state's band edges weren't searched for again with spin–orbit coupling, so its gap with that may be too wide."]}, "run_times": {"this_property": ["Our DFT code, HSE06 single point (8 atoms, 32 k-points): 25 s on 16 vCPUs (AMD EPYC).", "Our DFT code, HSE06 DFPT permittivity and Born charges with their ground state (8 atoms, 32 k-points, 128-point k-mesh for the field's response in a reduced basis, 864-point k-mesh for the sum of the electric susceptibility, 18-point k-mesh for the exact exchange in that response): 7.7 min on 32 vCPUs (AMD EPYC).", "Together these used 4.2 vCPU-hours."]}}